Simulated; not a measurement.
{"material": "amorphous Si₆₇B₂₆Al₇ oxide", "family": "silicate glasses and oxynitrides", "design": {"base": "Si", "second": "B", "second_percent": 26, "third": "Al", "third_percent": 7, "fourth": null, "fourth_percent": 0, "nitrogen": 0}, "nominal_atomic_percent": {"Al": 2.47, "B": 9.17, "O": 64.73, "Si": 23.63}, "method": "One cell of this glass, which learned potentials quenched from the melt and DFT then relaxed. One cell's values scatter about the glass's. Springs kept the hot anions from pairing. So fast a quench leaves more disorder than a real glass has, and the composition may really crystallise or unmix. VASP then calculated the cells in r²SCAN+rVV10 at one k-point, without spin. A cell counts as relaxed if no force is over 0.15 eV/Å. A learned potential proposes how the ions follow a strain or a field, and directions in which it slides are pinned. That can leave one cell's modulus a fifth too high. The moduli are Voigt's averages, an upper bound. Neighbours are counted within 1.32 times the cation's usual distance to its three nearest anions, and their means are over the cations. The mean bond length averages each kind of bond's median. The formation energy is from the elements' crystals and molecules, whose runs had their own cutoff and k-meshes, with no correction. The electrons' responses are plain r²SCAN's. The spectrum is of independent electrons on a finer mesh, with the empty bands raised by HSE06's shift. Tauc's line is fitted where α is 30,000 to 200,000 per cm, and no gap is given where it ends well below the cells' lowest transitions. The index is at 633 nm, from ε∞ in a finite field, with that spectrum's dispersion.", "check_against_measurements": {"summary": "Against measurements on dense films and bulk glasses of oxides and oxynitrides, this method's mean error, and its root-mean-square error in a change, were: density 1% low and 5% (45 cases); Young's modulus 18% low and 21% (29 cases); index 1% high and 3% (34 cases); dielectric constant κ 3% low and 37% (76 cases); Tauc gap 13% low and 23% (31 cases, and 1 with no value). Over amorphous materials of all sorts, they were 1% high and 2% for 50 bond lengths, and 1% high and 13% for 53 coordination numbers. No formation energy or thermal conductivity was compared.", "properties": {"density": {"bar": "met", "least_change_taken_as_resolved": "12%"}, "Young's modulus": {"bar": "missed, with an error in a change of 21% (23% among films), against a bar of 11% and 64% for predicting no change", "least_change_taken_as_resolved": "26%"}, "refractive index": {"bar": "missed, with an error in a change of 4.1% among films, against a bar of 3.5% and 19% for predicting no change", "least_change_taken_as_resolved": "7%"}, "dielectric constant κ": {"bar": "missed, with an error in a change of 37% (45% among films), against a bar of 15% and 90% for predicting no change", "least_change_taken_as_resolved": "57%"}, "Tauc gap": {"bar": "missed, with an error in a change of 23%, against a bar of 9% and 39% for predicting no change", "least_change_taken_as_resolved": "26%"}, "mean bond length": {"bar": "missed, with an error in a change of 2.7% among films, against a bar of 2% and 22% for predicting no change", "least_change_taken_as_resolved": "4%"}, "mean coordination number": {"bar": "missed, with an error in a change of 13% (15% among films), against a bar of 10% and 69% for predicting no change", "least_change_taken_as_resolved": "17%"}}}, "atoms_in_the_cell": {"Al": 3, "B": 9, "O": 66, "Si": 24}, "density_g_per_cm3": 2.281, "youngs_modulus_gpa": 59.105, "mean_coordination": 3.722, "mean_bond_length_angstrom": 1.582, "formation_energy_ev_per_atom": -2.879, "bulk_modulus_gpa": 34.305, "shear_modulus_gpa": 24.366, "failures": [], "structure_from_the_learned_potential": {"cubic_cell_side_angstrom": 11.196, "positions_angstrom": {"Al": [[2.141, 0.294, 9.565], [0.251, 0.576, 2.602], [2.49, 6.675, 9.022]], "B": [[1.36, 4.074, 8.812], [6.623, 4.999, 0.875], [6.45, 9.949, 8.596], [8.602, 7.543, 2.653], [0.757, 1.0, 0.456], [7.064, 5.463, 7.068], [0.78, 9.255, 2.05], [8.742, 9.231, 4.487], [0.78, 5.027, 1.967]], "O": [[8.604, 7.444, 1.298], [8.242, 6.453, 3.397], [10.988, 1.839, 6.385], [6.297, 8.613, 0.863], [11.027, 5.436, 2.885], [1.252, 8.504, 1.159], [0.348, 4.763, 0.687], [5.444, 2.624, 5.62], [3.065, 9.539, 7.626], [0.282, 10.014, 2.923], [3.832, 7.106, 7.97], [3.226, 6.893, 3.791], [6.165, 5.77, 1.905], [6.537, 5.426, 10.798], [5.872, 4.978, 6.587], [9.777, 7.442, 7.581], [5.898, 2.019, 10.754], [1.48, 5.214, 4.919], [8.56, 8.418, 5.537], [2.832, 7.308, 10.608], [0.46, 9.264, 6.881], [8.708, 1.94, 4.958], [5.596, 1.94, 8.194], [7.058, 0.646, 6.461], [10.333, 9.483, 9.123], [7.818, 9.898, 8.511], [7.224, 3.803, 1.114], [5.63, 2.178, 2.192], [9.207, 0.618, 9.88], [1.63, 2.965, 8.014], [8.892, 8.765, 3.2], [7.748, 7.506, 10.033], [3.712, 9.276, 0.859], [4.003, 4.52, 4.524], [4.443, 0.405, 6.316], [9.229, 5.374, 10.391], [3.662, 1.019, 9.714], [5.696, 9.076, 7.865], [0.087, 4.162, 9.328], [8.528, 9.702, 11.085], [10.566, 0.78, 0.983], [9.758, 2.959, 11.076], [5.827, 6.788, 4.298], [6.64, 4.374, 4.129], [5.443, 10.922, 1.772], [1.966, 9.892, 10.203], [7.996, 5.965, 6.199], [1.564, 0.377, 7.739], [8.784, 10.579, 4.689], [10.338, 3.949, 4.975], [0.94, 7.445, 8.704], [7.988, 1.357, 0.985], [3.917, 0.787, 3.742], [2.308, 4.966, 8.989], [2.22, 10.597, 5.344], [0.919, 1.237, 10.371], [1.589, 0.845, 1.504], [4.854, 8.866, 3.153], [7.376, 5.412, 8.388], [10.405, 6.545, 5.214], [2.105, 4.903, 2.413], [4.371, 8.405, 5.698], [6.585, 0.527, 3.961], [2.366, 1.917, 5.7], [5.888, 10.851, 9.466], [11.039, 1.679, 3.779]], "Si": [[1.302, 1.872, 6.939], [6.753, 5.81, 3.417], [7.759, 8.33, 0.23], [2.738, 5.343, 3.894], [10.471, 4.364, 10.693], [7.794, 0.614, 5.015], [4.28, 8.475, 7.324], [7.777, 5.889, 9.861], [9.321, 1.439, 0.072], [1.803, 10.127, 6.847], [5.353, 0.799, 2.967], [10.267, 2.343, 5.009], [9.182, 7.056, 6.141], [6.657, 2.306, 0.941], [5.228, 1.144, 9.571], [5.449, 4.183, 5.227], [11.001, 8.365, 8.128], [4.534, 7.741, 4.256], [8.975, 10.219, 9.6], [5.652, 1.43, 6.685], [11.101, 5.284, 4.511], [3.281, 0.655, 5.214], [5.095, 9.362, 1.632], [2.507, 8.736, 11.151]]}}, "structure_relaxed_by_dft": {"cubic_cell_side_angstrom": 11.158, "positions_angstrom": {"Al": [[2.13, 0.243, 9.518], [0.245, 0.547, 2.605], [2.501, 6.632, 8.974]], "B": [[1.354, 4.059, 8.769], [6.561, 5.038, 0.883], [6.458, 9.93, 8.59], [8.593, 7.487, 2.631], [0.776, 0.957, 0.461], [7.015, 5.433, 7.049], [0.749, 9.174, 2.069], [8.726, 9.194, 4.458], [0.778, 5.061, 1.959]], "O": [[8.58, 7.398, 1.273], [8.231, 6.397, 3.375], [10.906, 1.804, 6.356], [6.301, 8.621, 0.835], [10.991, 5.473, 2.884], [1.204, 8.437, 1.16], [0.341, 4.806, 0.684], [5.413, 2.58, 5.58], [3.041, 9.506, 7.607], [0.282, 9.953, 2.942], [3.852, 7.091, 7.953], [3.246, 6.902, 3.789], [6.096, 5.78, 1.935], [6.489, 5.506, 10.782], [5.832, 4.928, 6.569], [9.712, 7.416, 7.586], [5.85, 2.04, 10.725], [1.484, 5.239, 4.909], [8.51, 8.4, 5.52], [2.79, 7.216, 10.585], [0.438, 9.198, 6.819], [8.655, 1.947, 4.89], [5.593, 1.913, 8.159], [7.04, 0.615, 6.41], [10.348, 9.471, 9.09], [7.828, 9.887, 8.488], [7.175, 3.838, 1.089], [5.603, 2.201, 2.196], [9.204, 0.648, 9.847], [1.568, 2.91, 8.011], [8.897, 8.708, 3.179], [7.746, 7.524, 9.968], [3.678, 9.151, 0.91], [3.987, 4.498, 4.489], [4.416, 0.375, 6.296], [9.172, 5.362, 10.354], [3.645, 0.979, 9.652], [5.689, 9.073, 7.858], [0.088, 4.201, 9.297], [8.565, 9.686, 11.061], [10.527, 0.763, 1.002], [9.765, 2.965, 11.07], [5.837, 6.761, 4.343], [6.626, 4.335, 4.119], [5.361, 10.911, 1.714], [1.971, 9.817, 10.19], [7.948, 5.944, 6.185], [1.525, 0.338, 7.706], [8.777, 10.548, 4.636], [10.316, 3.949, 4.96], [0.955, 7.402, 8.643], [7.956, 1.386, 0.99], [3.888, 0.79, 3.724], [2.336, 4.925, 8.897], [2.196, 10.54, 5.304], [0.924, 1.194, 10.338], [1.601, 0.781, 1.513], [4.931, 8.852, 3.155], [7.316, 5.398, 8.37], [10.363, 6.549, 5.217], [2.103, 4.929, 2.4], [4.377, 8.427, 5.685], [6.554, 0.489, 3.907], [2.329, 1.895, 5.687], [5.909, 10.823, 9.481], [11.014, 1.688, 3.752]], "Si": [[1.257, 1.835, 6.921], [6.734, 5.783, 3.429], [7.763, 8.323, 0.217], [2.741, 5.353, 3.877], [10.434, 4.383, 10.662], [7.765, 0.603, 4.957], [4.284, 8.469, 7.311], [7.734, 5.904, 9.823], [9.301, 1.453, 0.091], [1.779, 10.063, 6.803], [5.313, 0.804, 2.933], [10.217, 2.343, 4.974], [9.125, 7.041, 6.137], [6.624, 2.335, 0.941], [5.212, 1.14, 9.545], [5.421, 4.142, 5.202], [10.964, 8.322, 8.094], [4.564, 7.739, 4.256], [8.991, 10.209, 9.57], [5.635, 1.396, 6.652], [11.064, 5.297, 4.507], [3.255, 0.642, 5.195], [5.086, 9.331, 1.619], [2.48, 8.646, 11.137]]}}, "run_times": ["melt and quench on the learned potential PET-MAD-S 1.6 (with VASP's single points, to correct its pressure), 6 runs (102 atoms): 5,952 to 9,011 s each on 4 vCPUs (AMD EPYC).", "r²SCAN+rVV10 relaxation in VASP, 6 runs (102 atoms): 217 to 801 s each on 16 vCPUs (AMD EPYC, Intel Xeon).", "r²SCAN response to a field in VASP, 4 runs (102 atoms): 615 to 1,284 s each on 16 vCPUs (AMD EPYC, Intel Xeon).", "r²SCAN response to a field in VASP (again, by damped steps, as the Born charges had missed their sum rule), 4 runs (102 atoms): 916 to 2,418 s each on 16 vCPUs (AMD EPYC, Intel Xeon).", "r²SCAN+rVV10 force constants in VASP, 4 runs (102 atoms): 387 to 730 s each on 16 vCPUs (AMD EPYC, Intel Xeon).", "r²SCAN+rVV10 elastic constants in VASP, 6 runs (102 atoms): 572 to 1,639 s each on 16 vCPUs (AMD EPYC, Intel Xeon).", "HSE06 levels in VASP, 4 runs (102 atoms): 116 to 135 s each on 16 vCPUs (Intel Xeon).", "r²SCAN optical spectrum in VASP, 4 runs (102 atoms): 394 to 820 s each on 16 vCPUs (AMD EPYC, Intel Xeon)."]}